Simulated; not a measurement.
{"formula": "Rb2PtF6", "space_group": "P-3m1", "property": "band gap under pressure", "method": {"name": "r²SCAN, from cells of slightly less and more volume with the shape and atoms relaxed, at 0 K", "program": "dft", "known_error": "In our tests of r²SCAN on nine mostly stiff crystals without moments, the gap's dE/d ln V was on average 1.0 eV from the measured one and its dE/dP 7 meV per GPa, though a soft crystal's error per GPa can be many times that."}, "notes": ["The slopes leave out spin–orbit coupling, which can change them.", "The remaining notes are on the crystal's structure and ground state.", "In our tests on compounds of Rh, Ir, Pd, Pt or Au with oxygen or a halogen, the gap in r²SCAN was typically 30 to 50% narrower than HSE06's, which may itself be too wide.", "With spin–orbit coupling a gap in r²SCAN is usually too narrow, so it needn't be nearer the real one than the gap without."], "caution": "Some of these results are doubtful; see the notes after them.", "structure": {"cell": {"a": 5.95, "c": 4.769}, "sites": [["Rb", "2d", "1/3", "2/3", 0.2891], ["Pt", "1a", 0, 0, 0], ["F", "6i", 0.1589, 0.8411, 0.7785]], "relaxed_in": "r²SCAN", "starting_structure": "a calculated one from the Materials Project"}, "values": {"gap_slope_with_pressure_meV_per_GPa": 3.0, "gap_slope_with_log_volume_eV": -0.09, "least_direct_gap_slope_with_log_volume_eV": -0.1, "hydrostatic_bulk_modulus_GPa": 29.1}, "ground_state": {"method": "r²SCAN", "program": "dft", "energy_above_hull_meV_per_atom": 0, "band_gap_eV": 3.24, "band_gap_with_spin_orbit_eV": 3.02, "magnetic_order": "none"}, "notes_on_the_results": {"notes": ["With 2% less and more volume (steps of 0.02 in ln V), and the shape and atoms relaxed, the pressure changes by +0.62 and −0.54 GPa, which is a bulk modulus of 29.1 GPa. Each 1% of volume changes a by 0.27% and c by 0.46%.", "The r²SCAN gap changes by +2 meV when squeezed and by −1 meV when stretched, so dE/d ln V is −0.09 eV and dE/dP is 3.0 meV per GPa.", "The least direct gap changes by +2 meV when squeezed and by −2 meV when stretched, so its dE/d ln V is −0.10 eV and its dE/dP is 3.4 meV per GPa.", "A slope of under 1 eV in the volume is within the method's error, so even its sign is unsure."]}, "run_times": {"this_property": ["r²SCAN relaxation in a fixed cell, 5 runs (9 atoms, 384 k-points): from 5 s (1 step) to 11 s (4 steps) on 16 vCPUs (AMD EPYC), summing to 39 s.", "r²SCAN single point with band energies, 3 runs (9 atoms, 80 k-points, bands at 52 k-points): 9 to 12 s each on 4 vCPUs (AMD EPYC), summing to 31 s.", "Together these used 12 vCPU-minutes."]}}